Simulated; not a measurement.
{"material": "amorphous MgO on In₂AsP", "family": "amorphous insulators on silicon, germanium and other cubic channels", "design": {"channel": "In2AsP", "host": "Mg", "guest": null, "share": 0.4, "nitrogen": 0}, "what": "one periodic stack of amorphous MgO and In₂AsP(001), with two interfaces", "formula": "In48Mg95As20O107P20", "method": "A stack is periodic, with two abrupt interfaces on In₂AsP(001), and has no native oxide, interlayer, hydrogen or fixed charge. Both of the channel's faces end in In. The insulator has just enough extra anions to take the electrons of the faces' cut bonds. The channel is an unstrained, ordered cell of eight atoms, and not a random alloy. The insulator was melted and quenched between the faces by the learned potential PET-MAD, with every mass set to 25 u, under restraints that keep the channel whole, its back bonds free of anions, the anions apart and the film unpolarised. Then r²SCAN relaxed it for up to about eight steps at one k-point, with the channel's inner planes held, and lined up the two sides by the potentials at their atoms. The insulator's edges are medians over 6 cells of the glass alone, which PET-MAD quenched and r²SCAN relaxed. They are from PBE0 with 1/ε∞ of exact exchange, in one snapshot of PET-MAD's zero-point and 300 K vibrations. The channel's edges are HSE06's at r²SCAN's lattice, with the valence edge raised as spin–orbit coupling raises r²SCAN's. The code is our DFT code, but for the channel's lattice and spin–orbit shift and the glass's ε∞, which are VASP's.", "check_against_measurements": {"summary": "This method failed its check, against internal photoemission from one group on 12 channels and photoemission from seven groups on silicon. Between channels, a change in the insulator's conduction edge over the channel's valence edge was 0.68 eV off (root mean square), where 0.5 was allowed and predicting no change gives 0.70. A change of insulator was 0.69 eV off for electrons, against 0.64, and 0.87 for holes, against 0.92. Without silica, both were about twice as far off as predicting no change. Against internal photoemission, the conduction edges of insulators other than silica lay 0.5 eV too low on silicon, on average, and 0.5 eV too high on germanium. Barriers for holes were 0.7 eV too high on average, and Al₂O₃'s and HfO₂'s on silicon 0.9 to 2.3 eV too high. Nine of the alloy channels weren't compared, SiGe among them. The channel's gap, which the barrier for electrons subtracts, is unchecked, as are the density, the permittivity and the bonds.", "properties": {}}, "caveats": ["The potential feels no long-range field, and it sets where the ions near the interface end up, and so the interface's dipole. Melting eight pairs again in r²SCAN moved their mean barriers by up to 0.7 eV, and the standard errors leave that out.", "A stack has a gap if r²SCAN gives it over 0.3 eV at its one k-point. The others are averaged in, and the mean is unsound if they are the majority.", "By our own rule, a cell is partly crystallised if its cations' strongest Bragg peak is over half a perfect crystal's. Glassy ones have 0.15 to 0.4 of it, and some lie between.", "The hybrid's gaps of these glasses can miss those of real films by about 2 eV either way. Silica's is 9.9 eV against a measured 8.9 (Afanas'ev and Stesmans, 2000)."], "this_stack": {"electron_barrier_ev": 1.967, "hole_barrier_ev": 2.95, "r2scan_gap_at_one_k_point_ev": 1.403}, "mean_of_all_stacks": {"electron_barrier_ev": 2.542, "hole_barrier_ev": 2.375, "percent_with_a_gap": 100.0}, "partly_crystallised": false, "strongest_bragg_peak_of_the_cations": 0.212, "mean_atom_of_the_channel_faces": {"bonds_to_insulator_anions": 2.375, "bonds_to_insulator_cations": 1.125, "bonds_along_the_face": 0.0, "share_with_under_four_bonds": 0.0}, "largest_force_left_ev_angstrom": 0.169, "quench_ps": 14.7, "structure_from_learned_potential": {"lattice_angstrom": [[12.012, 0.0, 0.0], [0.0, 12.012, 0.0], [0.0, 0.0, 33.595]], "sites_fractional": [["In", 0.0106, 0.016, 0.4444], ["In", 0.2327, 0.2322, 0.4459], ["In", 0.9984, 0.467, 0.4387], ["In", 0.2667, 0.7953, 0.4597], ["In", 0.5115, 0.0189, 0.4636], ["In", 0.7427, 0.278, 0.4393], ["In", 0.4918, 0.5172, 0.4396], ["In", 0.7337, 0.726, 0.4489], ["P", 0.1338, 0.3649, 0.3965], ["As", 0.3844, 0.1197, 0.406], ["P", 0.128, 0.8772, 0.4059], ["As", 0.3545, 0.6453, 0.4037], ["P", 0.6121, 0.388, 0.3968], ["As", 0.86, 0.1229, 0.402], ["P", 0.6224, 0.8744, 0.4085], ["As", 0.8768, 0.6201, 0.4031], ["In", 0.998, 0.2437, 0.3568], ["In", 0.2499, 0.0023, 0.3586], ["In", 0.0059, 0.7511, 0.3588], ["In", 0.2471, 0.5036, 0.3564], ["In", 0.498, 0.2448, 0.3567], ["In", 0.7375, 0.9903, 0.3587], ["In", 0.5062, 0.7543, 0.3595], ["In", 0.7486, 0.5046, 0.3552], ["P", 0.125, 0.125, 0.3129], ["As", 0.375, 0.375, 0.3129], ["P", 0.125, 0.625, 0.3129], ["As", 0.375, 0.875, 0.3129], ["P", 0.625, 0.125, 0.3129], ["As", 0.875, 0.375, 0.3129], ["P", 0.625, 0.625, 0.3129], ["As", 0.875, 0.875, 0.3129], ["In", 0.004, 0.0, 0.2682], ["In", 0.246, 0.25, 0.2682], ["In", 0.004, 0.5, 0.2682], ["In", 0.246, 0.75, 0.2682], ["In", 0.504, 0.0, 0.2682], ["In", 0.746, 0.25, 0.2682], ["In", 0.504, 0.5, 0.2682], ["In", 0.746, 0.75, 0.2682], ["P", 0.125, 0.375, 0.2235], ["As", 0.375, 0.125, 0.2235], ["P", 0.125, 0.875, 0.2235], ["As", 0.375, 0.625, 0.2235], ["P", 0.625, 0.375, 0.2235], ["As", 0.875, 0.125, 0.2235], ["P", 0.625, 0.875, 0.2235], ["As", 0.875, 0.625, 0.2235], ["In", 0.004, 0.25, 0.1788], ["In", 0.246, 0.0, 0.1788], ["In", 0.004, 0.75, 0.1788], ["In", 0.246, 0.5, 0.1788], ["In", 0.504, 0.25, 0.1788], ["In", 0.746, 0.0, 0.1788], ["In", 0.504, 0.75, 0.1788], ["In", 0.746, 0.5, 0.1788], ["P", 0.125, 0.125, 0.1341], ["As", 0.375, 0.375, 0.1341], ["P", 0.125, 0.625, 0.1341], ["As", 0.375, 0.875, 0.1341], ["P", 0.625, 0.125, 0.1341], ["As", 0.875, 0.375, 0.1341], ["P", 0.625, 0.625, 0.1341], ["As", 0.875, 0.875, 0.1341], ["In", 0.0002, 0.0106, 0.087], ["In", 0.2444, 0.249, 0.0893], ["In", 0.9962, 0.5083, 0.0895], ["In", 0.2468, 0.7505, 0.0875], ["In", 0.5057, 0.997, 0.0905], ["In", 0.7531, 0.2458, 0.0889], ["In", 0.5066, 0.5001, 0.0872], ["In", 0.7429, 0.7532, 0.0911], ["P", 0.116, 0.3765, 0.0496], ["As", 0.3745, 0.1109, 0.0431], ["P", 0.1295, 0.8862, 0.0398], ["As", 0.3735, 0.6254, 0.0411], ["P", 0.6486, 0.3823, 0.0442], ["As", 0.8799, 0.1374, 0.0377], ["P", 0.6217, 0.8731, 0.0442], ["As", 0.8634, 0.6342, 0.0434], ["In", 0.0036, 0.2923, 0.9893], ["In", 0.2714, 0.9766, 0.99], ["In", 0.9699, 0.7906, 0.0043], ["In", 0.2446, 0.4768, 0.0009], ["In", 0.508, 0.2578, 0.0123], ["In", 0.7428, 0.9964, 0.0002], ["In", 0.5416, 0.7098, 0.9997], ["In", 0.7577, 0.5095, 0.9867], ["O", 0.0078, 0.2564, 0.6385], ["O", 0.6156, 0.8816, 0.7962], ["Mg", 0.3394, 0.8078, 0.7692], ["Mg", 0.5125, 0.501, 0.778], ["Mg", 0.4675, 0.7057, 0.845], ["Mg", 0.1163, 0.3708, 0.6628], ["O", 0.273, 0.9376, 0.7347], ["O", 0.5002, 0.9737, 0.8871], ["Mg", 0.6552, 0.1661, 0.6156], ["Mg", 0.0337, 0.5558, 0.952], ["Mg", 0.6826, 0.3788, 0.8647], ["Mg", 0.5599, 0.6033, 0.6144], ["O", 0.7683, 0.9981, 0.8606], ["Mg", 0.8982, 0.0413, 0.9347], ["Mg", 0.8749, 0.1274, 0.7535], ["Mg", 0.4833, 0.7347, 0.5006], ["O", 0.9615, 0.007, 0.504], ["Mg", 0.8522, 0.5066, 0.9016], ["Mg", 0.3974, 0.5072, 0.8776], ["O", 0.6725, 0.3043, 0.4981], ["Mg", 0.6894, 0.7619, 0.7637], ["O", 0.4891, 0.143, 0.6332], ["O", 0.4091, 0.2769, 0.564], ["Mg", 0.4023, 0.5509, 0.5494], ["Mg", 0.1799, 0.4125, 0.907], ["O", 0.8149, 0.4431, 0.7645], ["Mg", 0.2857, 0.5501, 0.8047], ["Mg", 0.6225, 0.9409, 0.5509], ["Mg", 0.4044, 0.0562, 0.7378], ["O", 0.0329, 0.6035, 0.8078], ["O", 0.1992, 0.8753, 0.5121], ["Mg", 0.1231, 0.241, 0.7499], ["Mg", 0.7297, 0.9962, 0.6875], ["Mg", 0.9511, 0.2979, 0.5863], ["O", 0.9417, 0.0748, 0.809], ["O", 0.5605, 0.7537, 0.5501], ["Mg", 0.2946, 0.4353, 0.6153], ["O", 0.4141, 0.4813, 0.7321], ["Mg", 0.7237, 0.7914, 0.6235], ["Mg", 0.0932, 0.6174, 0.6785], ["Mg", 0.8881, 0.7952, 0.6876], ["O", 0.8243, 0.7813, 0.7972], ["O", 0.7668, 0.6058, 0.9327], ["O", 0.7867, 0.3607, 0.9118], ["Mg", 0.9147, 0.409, 0.7207], ["Mg", 0.2611, 0.672, 0.6271], ["O", 0.7, 0.1668, 0.7838], ["Mg", 0.906, 0.4157, 0.8127], ["Mg", 0.7232, 0.1549, 0.5272], ["Mg", 0.4908, 0.9376, 0.828], ["O", 0.239, 0.6714, 0.7687], ["Mg", 0.2193, 0.4925, 0.5016], ["O", 0.0177, 0.9792, 0.8997], ["O", 0.4615, 0.9618, 0.5684], ["Mg", 0.7592, 0.3103, 0.6707], ["Mg", 0.4056, 0.1166, 0.5795], ["Mg", 0.4563, 0.8129, 0.5956], ["O", 0.0556, 0.4886, 0.7108], ["O", 0.7142, 0.0683, 0.5773], ["Mg", 0.4853, 0.427, 0.9508], ["Mg", 0.9981, 0.1543, 0.6818], ["Mg", 0.4984, 0.98, 0.6509], ["O", 0.7348, 0.7411, 0.7062], ["O", 0.2327, 0.285, 0.6197], ["O", 0.2462, 0.019, 0.8633], ["O", 0.3354, 0.8676, 0.9444], ["Mg", 0.6961, 0.243, 0.9326], ["O", 0.5597, 0.4911, 0.5698], ["O", 0.4012, 0.646, 0.6009], ["O", 0.5416, 0.2644, 0.9494], ["Mg", 0.3412, 0.2456, 0.6623], ["Mg", 0.7134, 0.5694, 0.7082], ["O", 0.0575, 0.5235, 0.4929], ["O", 0.4205, 0.6669, 0.9022], ["Mg", 0.8934, 0.6745, 0.8326], ["Mg", 0.097, 0.031, 0.7889], ["O", 0.6294, 0.2097, 0.8707], ["Mg", 0.1299, 0.1608, 0.6103], ["O", 0.9815, 0.9176, 0.5759], ["Mg", 0.0986, 0.9809, 0.5407], ["Mg", 0.3473, 0.0008, 0.9077], ["Mg", 0.606, 0.6174, 0.9151], ["O", 0.8801, 0.2484, 0.7132], ["O", 0.832, 0.7369, 0.5016], ["O", 0.8182, 0.4729, 0.6776], ["O", 0.1003, 0.1474, 0.4683], ["O", 0.4345, 0.7567, 0.7244], ["Mg", 0.3245, 0.8337, 0.6916], ["Mg", 0.5627, 0.1849, 0.6925], ["Mg", 0.3393, 0.9714, 0.5257], ["Mg", 0.0243, 0.8123, 0.907], ["O", 0.4601, 0.4498, 0.4958], ["Mg", 0.7067, 0.3182, 0.7584], ["O", 0.0166, 0.4892, 0.8969], ["Mg", 0.2184, 0.9435, 0.6181], ["Mg", 0.8239, 0.3719, 0.5128], ["Mg", 0.8742, 0.5665, 0.6347], ["O", 0.7316, 0.0845, 0.9438], ["O", 0.6268, 0.3353, 0.7081], ["Mg", 0.6156, 0.4739, 0.5131], ["Mg", 0.548, 0.2181, 0.8142], ["O", 0.8805, 0.7893, 0.8766], ["O", 0.1879, 0.7912, 0.5985], ["O", 0.9681, 0.6938, 0.6497], ["Mg", 0.4781, 0.2883, 0.8905], ["O", 0.1537, 0.3462, 0.9602], ["Mg", 0.5667, 0.7385, 0.6901], ["O", 0.9225, 0.4454, 0.9744], ["O", 0.0432, 0.0883, 0.735], ["O", 0.2334, 0.0488, 0.5729], ["O", 0.2636, 0.3311, 0.4948], ["O", 0.8608, 0.8974, 0.968], ["O", 0.3964, 0.2551, 0.84], ["O", 0.3794, 0.3659, 0.993], ["O", 0.8825, 0.2796, 0.8451], ["Mg", 0.0883, 0.7402, 0.7743], ["O", 0.415, 0.8728, 0.4808], ["O", 0.9788, 0.1856, 0.938], ["O", 0.4049, 0.1148, 0.5028], ["O", 0.2618, 0.1038, 0.9438], ["O", 0.0839, 0.2319, 0.5579], ["Mg", 0.7167, 0.5231, 0.7989], ["O", 0.4347, 0.5651, 0.8221], ["Mg", 0.7381, 0.4669, 0.5855], ["O", 0.0402, 0.6655, 0.5574], ["Mg", 0.0825, 0.5199, 0.5811], ["O", 0.7125, 0.1456, 0.6675], ["O", 0.2444, 0.4732, 0.56], ["Mg", 0.5154, 0.4426, 0.6881], ["O", 0.7964, 0.9858, 0.7403], ["Mg", 0.9298, 0.9486, 0.8514], ["O", 0.6328, 0.6066, 0.7621], ["O", 0.012, 0.828, 0.7276], ["O", 0.3108, 0.6561, 0.5088], ["Mg", 0.3367, 0.6216, 0.7216], ["O", 0.1824, 0.1685, 0.7986], ["O", 0.8886, 0.3513, 0.4615], ["Mg", 0.2433, 0.3285, 0.8332], ["O", 0.203, 0.2891, 0.7027], ["Mg", 0.7882, 0.1473, 0.8344], ["O", 0.2403, 0.4079, 0.7809], ["O", 0.4249, 0.3889, 0.6451], ["Mg", 0.2736, 0.7078, 0.9259], ["Mg", 0.8385, 0.9744, 0.5986], ["Mg", 0.8816, 0.8771, 0.5282], ["Mg", 0.4241, 0.284, 0.5067], ["Mg", 0.6412, 0.0172, 0.7644], ["O", 0.819, 0.9053, 0.6508], ["O", 0.0753, 0.878, 0.809], ["Mg", 0.7166, 0.6964, 0.5473], ["Mg", 0.9504, 0.3078, 0.899], ["Mg", 0.8002, 0.7644, 0.9325], ["O", 0.3576, 0.9051, 0.6433], ["O", 0.5563, 0.0165, 0.7094], ["Mg", 0.9308, 0.6064, 0.5191], ["O", 0.6088, 0.749, 0.8696], ["O", 0.1581, 0.7429, 0.883], ["O", 0.6504, 0.0259, 0.4996], ["Mg", 0.1256, 0.113, 0.9038], ["O", 0.7611, 0.8496, 0.5687], ["O", 0.2348, 0.4931, 0.8573], ["O", 0.8121, 0.5281, 0.8445], ["O", 0.5783, 0.5506, 0.9731], ["O", 0.6822, 0.3278, 0.6125], ["O", 0.1192, 0.2679, 0.8731], ["Mg", 0.0287, 0.2242, 0.825], ["O", 0.5726, 0.8289, 0.6401], ["Mg", 0.321, 0.1166, 0.8245], ["O", 0.2374, 0.6967, 0.6831], ["Mg", 0.2111, 0.8639, 0.8472], ["O", 0.553, 0.4528, 0.8937], ["Mg", 0.9069, 0.8933, 0.767], ["O", 0.0213, 0.3395, 0.7812], ["O", 0.773, 0.5193, 0.5288], ["O", 0.6194, 0.7788, 0.9505], ["O", 0.4604, 0.0698, 0.7942], ["O", 0.1632, 0.5234, 0.6341], ["Mg", 0.0976, 0.48, 0.7671], ["O", 0.3683, 0.8283, 0.8252], ["O", 0.6164, 0.3854, 0.805], ["O", 0.4106, 0.2089, 0.7158], ["O", 0.1994, 0.574, 0.9508], ["O", 0.734, 0.6298, 0.6055], ["Mg", 0.1884, 0.7351, 0.5429], ["Mg", 0.9961, 0.184, 0.512], ["O", 0.9256, 0.4615, 0.5909], ["Mg", 0.1163, 0.9601, 0.7074], ["O", 0.5783, 0.5839, 0.6722], ["Mg", 0.5191, 0.35, 0.599], ["Mg", 0.2949, 0.2659, 0.9553], ["Mg", 0.6439, 0.0491, 0.8943], ["O", 0.8633, 0.2388, 0.5405], ["O", 0.5975, 0.63, 0.4743], ["O", 0.114, 0.0339, 0.654], ["O", 0.9849, 0.712, 0.9501], ["Mg", 0.2365, 0.2963, 0.5548], ["O", 0.3494, 0.3729, 0.9132], ["Mg", 0.3267, 0.3441, 0.7367], ["Mg", 0.7215, 0.8419, 0.8423], ["Mg", 0.1075, 0.593, 0.8625], ["Mg", 0.5046, 0.8212, 0.9132], ["Mg", 0.0234, 0.7759, 0.6013]]}, "structure_after_r2scan": {"lattice_angstrom": [[12.012, 0.0, 0.0], [0.0, 12.012, 0.0], [0.0, 0.0, 33.595]], "sites_fractional": [["In", 0.0075, 0.0117, 0.4451], ["In", 0.25, 0.2025, 0.454], ["In", 0.0029, 0.4592, 0.4396], ["In", 0.2639, 0.7899, 0.4606], ["In", 0.5049, 0.0132, 0.4614], ["In", 0.7409, 0.2768, 0.44], ["In", 0.4887, 0.5153, 0.4408], ["In", 0.7324, 0.7183, 0.4489], ["P", 0.1427, 0.3528, 0.4005], ["As", 0.3875, 0.1134, 0.4025], ["P", 0.1267, 0.8745, 0.4062], ["As", 0.351, 0.6422, 0.4042], ["P", 0.6114, 0.3884, 0.3976], ["As", 0.8602, 0.1233, 0.4027], ["P", 0.6238, 0.8705, 0.409], ["As", 0.8801, 0.6151, 0.4041], ["In", 0.0012, 0.2459, 0.3584], ["In", 0.2463, 0.9994, 0.3582], ["In", 0.0042, 0.749, 0.3592], ["In", 0.2416, 0.4972, 0.3579], ["In", 0.4994, 0.2467, 0.3562], ["In", 0.7377, 0.99, 0.3592], ["In", 0.5041, 0.7517, 0.3603], ["In", 0.7487, 0.5042, 0.3559], ["P", 0.125, 0.125, 0.3129], ["As", 0.375, 0.375, 0.3129], ["P", 0.125, 0.625, 0.3129], ["As", 0.375, 0.875, 0.3129], ["P", 0.625, 0.125, 0.3129], ["As", 0.875, 0.375, 0.3129], ["P", 0.625, 0.625, 0.3129], ["As", 0.875, 0.875, 0.3129], ["In", 0.004, 0.0, 0.2682], ["In", 0.246, 0.25, 0.2682], ["In", 0.004, 0.5, 0.2682], ["In", 0.246, 0.75, 0.2682], ["In", 0.504, 0.0, 0.2682], ["In", 0.746, 0.25, 0.2682], ["In", 0.504, 0.5, 0.2682], ["In", 0.746, 0.75, 0.2682], ["P", 0.125, 0.375, 0.2235], ["As", 0.375, 0.125, 0.2235], ["P", 0.125, 0.875, 0.2235], ["As", 0.375, 0.625, 0.2235], ["P", 0.625, 0.375, 0.2235], ["As", 0.875, 0.125, 0.2235], ["P", 0.625, 0.875, 0.2235], ["As", 0.875, 0.625, 0.2235], ["In", 0.004, 0.25, 0.1788], ["In", 0.246, 0.0, 0.1788], ["In", 0.004, 0.75, 0.1788], ["In", 0.246, 0.5, 0.1788], ["In", 0.504, 0.25, 0.1788], ["In", 0.746, 0.0, 0.1788], ["In", 0.504, 0.75, 0.1788], ["In", 0.746, 0.5, 0.1788], ["P", 0.125, 0.125, 0.1341], ["As", 0.375, 0.375, 0.1341], ["P", 0.125, 0.625, 0.1341], ["As", 0.375, 0.875, 0.1341], ["P", 0.625, 0.125, 0.1341], ["As", 0.875, 0.375, 0.1341], ["P", 0.625, 0.625, 0.1341], ["As", 0.875, 0.875, 0.1341], ["In", 0.0003, 0.0102, 0.087], ["In", 0.2447, 0.2485, 0.0892], ["In", 0.995, 0.5091, 0.0897], ["In", 0.2472, 0.7501, 0.0873], ["In", 0.5051, 0.9976, 0.0906], ["In", 0.753, 0.2455, 0.0887], ["In", 0.5054, 0.5011, 0.087], ["In", 0.7423, 0.7538, 0.0909], ["P", 0.1133, 0.3744, 0.0505], ["As", 0.3727, 0.11, 0.043], ["P", 0.1294, 0.8856, 0.0402], ["As", 0.3728, 0.625, 0.0404], ["P", 0.6481, 0.3834, 0.0447], ["As", 0.8797, 0.1354, 0.0376], ["P", 0.6191, 0.8723, 0.0443], ["As", 0.8607, 0.6318, 0.0435], ["In", 0.0042, 0.2903, 0.9897], ["In", 0.2717, 0.9738, 0.9902], ["In", 0.9682, 0.7892, 0.0054], ["In", 0.2432, 0.4729, 0.002], ["In", 0.5069, 0.2577, 0.0133], ["In", 0.7417, 0.9927, 0.0005], ["In", 0.5428, 0.7083, 0.9998], ["In", 0.7581, 0.5045, 0.9864], ["O", 0.002, 0.2495, 0.6405], ["O", 0.6119, 0.8754, 0.797], ["Mg", 0.3385, 0.8031, 0.7698], ["Mg", 0.5104, 0.4947, 0.7785], ["Mg", 0.469, 0.7022, 0.8454], ["Mg", 0.1123, 0.3661, 0.6633], ["O", 0.2701, 0.9329, 0.7354], ["O", 0.5004, 0.969, 0.8879], ["Mg", 0.653, 0.1594, 0.6174], ["Mg", 0.0329, 0.5552, 0.9532], ["Mg", 0.6852, 0.3764, 0.8656], ["Mg", 0.555, 0.6006, 0.6135], ["O", 0.7664, 0.9921, 0.8609], ["Mg", 0.9006, 0.039, 0.9366], ["Mg", 0.8675, 0.1214, 0.756], ["Mg", 0.4764, 0.7275, 0.5015], ["O", 0.9533, 0.0008, 0.5041], ["Mg", 0.8522, 0.5034, 0.9021], ["Mg", 0.3998, 0.505, 0.8785], ["O", 0.6709, 0.3037, 0.4987], ["Mg", 0.6848, 0.755, 0.7643], ["O", 0.4907, 0.1293, 0.6354], ["O", 0.4111, 0.2583, 0.5655], ["Mg", 0.4046, 0.5548, 0.5516], ["Mg", 0.1835, 0.4167, 0.9102], ["O", 0.8139, 0.4384, 0.7655], ["Mg", 0.2856, 0.548, 0.8064], ["Mg", 0.6191, 0.9554, 0.5514], ["Mg", 0.4009, 0.0512, 0.7393], ["O", 0.0306, 0.5981, 0.8091], ["O", 0.1939, 0.87, 0.5125], ["Mg", 0.1191, 0.2325, 0.75], ["Mg", 0.7265, 0.9892, 0.6888], ["Mg", 0.9469, 0.2903, 0.5874], ["O", 0.94, 0.0701, 0.8101], ["O", 0.5386, 0.7114, 0.5545], ["Mg", 0.2942, 0.4391, 0.617], ["O", 0.4104, 0.4771, 0.7328], ["Mg", 0.7183, 0.7851, 0.6232], ["Mg", 0.0854, 0.6122, 0.6799], ["Mg", 0.883, 0.7892, 0.6879], ["O", 0.8201, 0.7731, 0.7979], ["O", 0.7689, 0.6036, 0.9334], ["O", 0.7879, 0.3579, 0.914], ["Mg", 0.9116, 0.4044, 0.7216], ["Mg", 0.2495, 0.6664, 0.6288], ["O", 0.7009, 0.1608, 0.785], ["Mg", 0.9055, 0.4101, 0.8132], ["Mg", 0.7203, 0.158, 0.5274], ["Mg", 0.4884, 0.9344, 0.8288], ["O", 0.2379, 0.6675, 0.7702], ["Mg", 0.2196, 0.4833, 0.5029], ["O", 0.0176, 0.9758, 0.9009], ["O", 0.4585, 0.9535, 0.5664], ["Mg", 0.7537, 0.3059, 0.6717], ["Mg", 0.3997, 0.1032, 0.585], ["Mg", 0.4491, 0.8064, 0.5965], ["O", 0.0524, 0.4838, 0.7124], ["O", 0.7143, 0.0694, 0.5773], ["Mg", 0.486, 0.426, 0.9517], ["Mg", 0.9802, 0.1489, 0.6833], ["Mg", 0.4964, 0.9693, 0.6545], ["O", 0.7311, 0.7357, 0.707], ["O", 0.2277, 0.2828, 0.6211], ["O", 0.2468, 0.0152, 0.8645], ["O", 0.3369, 0.8641, 0.9453], ["Mg", 0.696, 0.2388, 0.9332], ["O", 0.5569, 0.4783, 0.5716], ["O", 0.3886, 0.6254, 0.6064], ["O", 0.5424, 0.2627, 0.9508], ["Mg", 0.3316, 0.2452, 0.6653], ["Mg", 0.7109, 0.5636, 0.7083], ["O", 0.0559, 0.517, 0.4945], ["O", 0.4217, 0.6631, 0.9034], ["Mg", 0.8905, 0.6684, 0.8336], ["Mg", 0.0928, 0.0244, 0.7888], ["O", 0.6306, 0.2063, 0.8721], ["Mg", 0.1252, 0.1553, 0.6129], ["O", 0.9719, 0.9087, 0.5756], ["Mg", 0.0922, 0.9754, 0.541], ["Mg", 0.3482, 0.9974, 0.9084], ["Mg", 0.6078, 0.6143, 0.9152], ["O", 0.8709, 0.2442, 0.7161], ["O", 0.8256, 0.7303, 0.5026], ["O", 0.8159, 0.4666, 0.6781], ["O", 0.1034, 0.1337, 0.4718], ["O", 0.4304, 0.7508, 0.7241], ["Mg", 0.3189, 0.828, 0.6919], ["Mg", 0.5582, 0.1786, 0.6933], ["Mg", 0.3325, 0.9696, 0.5252], ["Mg", 0.0254, 0.809, 0.9079], ["O", 0.4568, 0.447, 0.4968], ["Mg", 0.708, 0.3115, 0.7583], ["O", 0.0164, 0.4866, 0.8982], ["Mg", 0.214, 0.9364, 0.6186], ["Mg", 0.8234, 0.3706, 0.5136], ["Mg", 0.8709, 0.5595, 0.6346], ["O", 0.7323, 0.0803, 0.9443], ["O", 0.6222, 0.3292, 0.7091], ["Mg", 0.6118, 0.4661, 0.5146], ["Mg", 0.5479, 0.2153, 0.8152], ["O", 0.882, 0.7841, 0.8775], ["O", 0.1826, 0.7859, 0.5986], ["O", 0.9629, 0.6884, 0.6501], ["Mg", 0.4795, 0.2857, 0.8915], ["O", 0.1551, 0.3412, 0.9614], ["Mg", 0.5631, 0.7295, 0.6903], ["O", 0.9246, 0.4448, 0.9764], ["O", 0.0372, 0.0829, 0.735], ["O", 0.2329, 0.0415, 0.5739], ["O", 0.2622, 0.3224, 0.498], ["O", 0.8603, 0.8946, 0.9691], ["O", 0.3959, 0.2515, 0.8414], ["O", 0.3792, 0.3649, 0.994], ["O", 0.8827, 0.2754, 0.8464], ["Mg", 0.0865, 0.7348, 0.7753], ["O", 0.4128, 0.868, 0.4817], ["O", 0.9808, 0.1827, 0.9389], ["O", 0.3826, 0.1132, 0.4954], ["O", 0.263, 0.1008, 0.9444], ["O", 0.0804, 0.2212, 0.56], ["Mg", 0.7144, 0.517, 0.7992], ["O", 0.4357, 0.5612, 0.823], ["Mg", 0.7303, 0.46, 0.5868], ["O", 0.0354, 0.6589, 0.5582], ["Mg", 0.0792, 0.5125, 0.5812], ["O", 0.7124, 0.1382, 0.6689], ["O", 0.2418, 0.4663, 0.5611], ["Mg", 0.5117, 0.4381, 0.6886], ["O", 0.7932, 0.9791, 0.7412], ["Mg", 0.9292, 0.944, 0.8525], ["O", 0.6299, 0.5997, 0.7624], ["O", 0.0077, 0.8223, 0.7283], ["O", 0.307, 0.6531, 0.5096], ["Mg", 0.3308, 0.6167, 0.7224], ["O", 0.1802, 0.1597, 0.7983], ["O", 0.8871, 0.3492, 0.462], ["Mg", 0.2439, 0.3282, 0.8362], ["O", 0.2006, 0.289, 0.7044], ["Mg", 0.7883, 0.1428, 0.836], ["O", 0.2408, 0.4049, 0.7835], ["O", 0.4207, 0.3787, 0.6467], ["Mg", 0.2742, 0.7036, 0.9267], ["Mg", 0.8321, 0.969, 0.5987], ["Mg", 0.8722, 0.8714, 0.5281], ["Mg", 0.4227, 0.2817, 0.5089], ["Mg", 0.6383, 0.0116, 0.7657], ["O", 0.8128, 0.8989, 0.6507], ["O", 0.0741, 0.8725, 0.81], ["Mg", 0.7064, 0.687, 0.5474], ["Mg", 0.9547, 0.3047, 0.8996], ["Mg", 0.7994, 0.7629, 0.9331], ["O", 0.3545, 0.899, 0.6433], ["O", 0.5536, 0.0094, 0.7111], ["Mg", 0.9266, 0.6014, 0.5196], ["O", 0.6096, 0.7436, 0.8705], ["O", 0.1591, 0.7397, 0.884], ["O", 0.6371, 0.035, 0.5001], ["Mg", 0.1272, 0.1098, 0.9043], ["O", 0.7428, 0.8472, 0.5673], ["O", 0.2356, 0.4928, 0.8594], ["O", 0.8086, 0.5209, 0.8455], ["O", 0.579, 0.5495, 0.9737], ["O", 0.6788, 0.3201, 0.6143], ["O", 0.1196, 0.2637, 0.8737], ["Mg", 0.0294, 0.2187, 0.8257], ["O", 0.567, 0.8194, 0.6401], ["Mg", 0.3187, 0.114, 0.8253], ["O", 0.2285, 0.6931, 0.6848], ["Mg", 0.2105, 0.8605, 0.8479], ["O", 0.5551, 0.4499, 0.8946], ["Mg", 0.9016, 0.8848, 0.7676], ["O", 0.0208, 0.3332, 0.7819], ["O", 0.7675, 0.5151, 0.5299], ["O", 0.6217, 0.7777, 0.951], ["O", 0.4599, 0.0667, 0.7952], ["O", 0.1553, 0.5192, 0.6351], ["Mg", 0.0976, 0.4727, 0.7682], ["O", 0.3673, 0.8238, 0.826], ["O", 0.6151, 0.3787, 0.8056], ["O", 0.4062, 0.203, 0.7173], ["O", 0.1996, 0.5676, 0.9508], ["O", 0.7324, 0.6248, 0.6056], ["Mg", 0.1826, 0.729, 0.5431], ["Mg", 0.9946, 0.1798, 0.5128], ["O", 0.9232, 0.4535, 0.5914], ["Mg", 0.1116, 0.9552, 0.7076], ["O", 0.5775, 0.5765, 0.6717], ["Mg", 0.5144, 0.3407, 0.6007], ["Mg", 0.2963, 0.2624, 0.9561], ["Mg", 0.6441, 0.0442, 0.8949], ["O", 0.8616, 0.2363, 0.5405], ["O", 0.5945, 0.629, 0.4746], ["O", 0.1102, 0.0255, 0.654], ["O", 0.9888, 0.7114, 0.9517], ["Mg", 0.2346, 0.2882, 0.5576], ["O", 0.351, 0.3707, 0.9143], ["Mg", 0.3245, 0.3395, 0.7392], ["Mg", 0.7194, 0.8369, 0.8426], ["Mg", 0.1063, 0.5905, 0.8633], ["Mg", 0.505, 0.817, 0.9141], ["Mg", 0.0179, 0.7694, 0.6016]]}, "definitions": "The barrier for holes is the channel's valence edge less the insulator's, and that for electrons is the insulator's conduction edge less the channel's. By our own rule, the glass's valence edge passes over one filled level for every 20 anions, which in oxides usually puts it 0.2 to 0.7 eV under the highest, and with nitrogen can put it further. Its conduction edge passes over up to as many empty levels that are spread over fewer than ten atoms.", "run_times": ["r²SCAN and HSE06 on the channel's crystal in our DFT code (8 atoms): 118 s on 16 vCPUs (AMD EPYC).", "melt, quench and vibrations of the glass with PET-MAD, 6 runs (132 atoms): 2,167 to 2,276 s each on 4 vCPUs (AMD EPYC).", "r²SCAN relaxation of the glass in our DFT code, 6 runs (132 atoms): 111 to 925 s each on 16 vCPUs (AMD EPYC, Intel Xeon).", "levels of the glass in our DFT code, once with HSE06 and twice with dielectric-dependent PBE0, 6 runs (132 atoms): 323 to 548 s each on 16 vCPUs (AMD EPYC).", "melt and quench of the insulator on the channel with PET-MAD, 10 runs (290 atoms): 1,223 to 3,472 s each on 16 vCPUs (AMD EPYC).", "r²SCAN relaxation of the stack in our DFT code, 10 runs (290 atoms): 247 to 987 s each on 16 vCPUs (AMD EPYC, Intel Xeon)."]}